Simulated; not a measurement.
{"formula": "BiRhO3", "space_group": "R3c", "property": "lattice thermal conductivity", "of": {"temperature_K": 300}, "method": {"name": "the phonons' Boltzmann equation with three-phonon, four-phonon and isotope scattering, and wave-like tunnelling between branches, on forces from r²SCAN", "program": "The DFT code, phono3py 4.13 and FourPhonon 1.3, with our own scripts for the force constants", "known_error": "In our test of r²SCAN near 300 K on 44 crystals that are bonded in three dimensions, it lay typically 13% above single crystals' measured values and 50% above polycrystals', and one in ten was off by a factor of 2."}, "notes": ["The crystal is taken as perfectly ordered, and any mixing of its elements on one kind of site, as in a solid solution, would usually lower the conductivity, and greatly if their masses differ widely.", "The conductivity is a mean over directions, for the perfect lattice as it is at 0 K, whether or not that survives to this temperature.", "The force constants were fitted to the forces in 142 randomly displaced supercells, with Born charges found by perturbation theory with r²SCAN.", "The strongest bonds set the cubic forces' share, which says little of a loosely held atom.", "The carriers' medians are weighted by the heat that each mode carries, and that of the free path needn't be the product of the other two. These medians follow whichever modes still carry the heat, so more scattering can raise them.", "Branches are counted from the lowest at each wavevector.", "The phonons' mesh has 1,215 wavevectors, and a listed mode's share of the heat is that of all its equivalent wavevectors together. The modes nearest Γ also stand for the longer waves that the mesh misses, so their shares, and those of the lowest frequencies, depend on the mesh.", "Tunnelling between branches is in the conductivity, and is left out of the shares of the heat and of the medians.", "Wavevectors q are in the reciprocal axes of the conventional cell.", "The vibrations are calculated without spin–orbit coupling, which can shift them with such heavy atoms.", "The remaining notes are on the crystal's structure and ground state.", "With spin–orbit coupling a gap in r²SCAN is usually too narrow, so it needn't be nearer the real one than the gap without."], "caution": "The crystal's structure or ground state is in some doubt; see the notes after the results.", "structure": {"cell": {"a": 5.692, "c": 13.243}, "sites": [["Bi", "6a", 0, 0, 0], ["Rh", "6a", 0, 0, 0.2323], ["O", "18b", 0.0935, 0.3647, 0.3002]], "relaxed_in": "r²SCAN", "starting_structure": "a calculated one from the Alexandria database"}, "values": {"conductivity_W_per_m_K": 9.9, "conductivity_by_axis_W_per_m_K": {"a": 9.7, "b": 9.7, "c": 10}, "isotopically_pure_conductivity_W_per_m_K": 9.9, "conductivity_in_100_nm_grains_W_per_m_K": 5.3, "conductivity_by_axis_within_one_100_nm_grain_W_per_m_K": {"a": 5.4, "b": 5.4, "c": 5.2}, "frequency_below_which_heat_is_carried_in_100_nm_grains_cm-1": {"50%": 66, "90%": 241}, "percent_of_heat_by_the_lowest_three_branches_in_100_nm_grains": 64, "lattice_thermal_diffusivity_mm2_per_s": 3.7, "isochoric_heat_capacity_MJ_per_m3_K": 2.69, "heat_carriers": {"median_free_path_nm": 89, "median_speed_km_per_s": 2.4, "median_lifetime_ps": 34, "percent_of_heat_capacity_that_carries_half_the_heat": 0.73}, "frequency_below_which_heat_is_carried_cm-1": {"50%": 45, "90%": 188}, "percent_of_heat_by_frequency_cm-1": {"0 to 50": 54, "50 to 100": 28, "100 to 150": 3, "150 to 200": 6, "200 to 250": 3, "250 to 300": 1, "over 300": 4}, "percent_of_heat_by_branch": {"1": 31, "2": 22, "3": 28, "4": 1, "5": 1, "6": 2, "7 to 30": 16}, "modes_that_carry_the_most_heat": [{"branch": 3, "at": "q = (0, 0, 1/5)", "equivalent_wavevectors": 2, "frequency_cm-1": 21, "speed_km_per_s": 4.1, "lifetime_ps": 440, "percent_of_heat": 5.7}, {"branch": 3, "at": "q = (1/9, 0, 0)", "equivalent_wavevectors": 6, "frequency_cm-1": 40, "speed_km_per_s": 5.2, "lifetime_ps": 56, "percent_of_heat": 5.3}, {"branch": 1, "at": "q = (1/9, 0, 0)", "equivalent_wavevectors": 6, "frequency_cm-1": 18, "speed_km_per_s": 2.6, "lifetime_ps": 130, "percent_of_heat": 3.1}, {"branch": 2, "at": "q = (1/9, 0, 0)", "equivalent_wavevectors": 6, "frequency_cm-1": 21, "speed_km_per_s": 2.9, "lifetime_ps": 100, "percent_of_heat": 3.0}, {"branch": 1, "at": "q = (1/9, 0, 1/5)", "equivalent_wavevectors": 6, "frequency_cm-1": 23, "speed_km_per_s": 2.9, "lifetime_ps": 120, "percent_of_heat": 2.9}, {"branch": 3, "at": "q = (0, 1/9, 1/5)", "equivalent_wavevectors": 6, "frequency_cm-1": 49, "speed_km_per_s": 5.0, "lifetime_ps": 35, "percent_of_heat": 2.4}, {"branch": 3, "at": "q = (1/9, 0, 1/5)", "equivalent_wavevectors": 6, "frequency_cm-1": 43, "speed_km_per_s": 4.5, "lifetime_ps": 39, "percent_of_heat": 2.2}, {"branch": 1, "at": "q = (0, 1/9, 1/5)", "equivalent_wavevectors": 6, "frequency_cm-1": 19, "speed_km_per_s": 2.2, "lifetime_ps": 150, "percent_of_heat": 2.1}], "heat_capacity_weighted_anharmonic_linewidth_percent_of_frequency": 2.0, "cubic_forces_at_classical_thermal_displacements_percent_of_harmonic": 16, "four_phonon_percent_of_heat_carrying_phonons_scattering": 5, "tunnelling_percent_of_conductivity": 3}, "ground_state": {"method": "r²SCAN", "program": "dft", "energy_above_hull_meV_per_atom": 37, "magnetic_order": "none"}, "notes_on_the_results": {"notes": ["The conductivity would be 5% higher without four-phonon scattering, and 1% lower in the relaxation-time approximation.", "Our own correction for the longest sound waves, which phono3py's mesh samples poorly, gives 12% of the conductivity.", "The grains' walls are taken to scatter every phonon. The conductivity in grains includes 0.30 W/(m K) of tunnelling, which was calculated again with the walls' scattering added to the modes' widths. The values by axis within one grain include tunnelling.", "Tunnelling isn't calculated again for the mean values without four-phonon scattering and with one isotope of each element, but is held at 0.31 W/(m K).", "By the fitted force constants, the lowest optical mode at Γ is 101 cm⁻¹, moving the atoms mostly perpendicular to c, with 85% of its kinetic energy on Bi; and the lowest mode of the waves that double the cell, at q = (0, 1/2, 1), is 67 cm⁻¹, with 88% of its kinetic energy on Bi. A mode can be low because its atoms are heavy, so these shares needn't show which atom is held most loosely.", "A separate calculation of its harmonic spectrum, by frozen waves, found no imaginary mode at its own wavevectors.", "The remaining notes are on the crystal's structure and ground state.", "Another structure of this formula, one built by analogy with a form of CaRhO₃, in space group Cmcm, lies 37 meV per atom below the crystal.", "Another structure of this formula, one from the Materials Project in space group Pnma, lies 12 meV per atom below the crystal.", "In our tests on compounds of Rh, Ir, Pd, Pt or Au with oxygen or a halogen, so narrow a gap in r²SCAN was typically 45 to 65% narrower than HSE06's, which may itself be too wide."]}, "run_times": {"this_property": ["Drawing of randomly displaced supercells: 1 s on 4 vCPUs (AMD EPYC).", "r²SCAN single point, 52 runs: from 8 s (50 atoms, 12 k-points) to 24 s (50 atoms, 25 k-points) on 16 vCPUs, summing to 9.8 min.", "r²SCAN single point, 94 runs: from 13 s (30 atoms, 12 k-points) to 98 s (50 atoms, 2×2×2 k-mesh) on 4 vCPUs, summing to 45 min.", "r²SCAN DFPT permittivity and Born charges with their ground state (10 atoms, 6×6×6 k-mesh, further k-points of its own for the field's response): 19 s on 16 vCPUs (AMD EPYC).", "phono3py and FourPhonon, phonon Boltzmann transport with three-phonon scattering and randomly sampled four-phonon processes, after a fit of force constants to given forces (10 atoms, 1,215 three-phonon q-points): 2.5 min on 16 vCPUs (Intel Xeon).", "Together these used 6.4 vCPU-hours."]}}